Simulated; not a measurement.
{"formula": "BaTm2S4", "space_group": "Pnma", "property": "electric field gradients and quadrupole couplings", "method": {"name": "r²SCAN+rVV10", "program": "our DFT code", "known_error": "In our tests on 74 crystals, 83 quadrupole couplings of various elements lay typically 10% from the measured ones, and within 25% four times in five, though small ones can be far off."}, "notes": ["The gradients are for atoms at rest. Vzz is the tensor's principal value of largest size. A coupling is the size of eQVzz/h, for the isotope's tabulated quadrupole moment Q (Stone, IAEA, INDC(NDS)-0833, 2021). A site's number counts its element's sites in the structure's order.", "Any hyperfine field from the 4f moments of Tm is left out.", "The remaining notes are on the crystal's structure and ground state.", "Tm is calculated as trivalent, with its 4f electrons held in the core, so their moment and levels are left out. Its PAW file is pslibrary's, regenerated with an added f projector that was set by agreement with VASP.", "Tm's empty 4f level may really lie below the conduction band, and narrow the gap.", "The gap in r²SCAN+rVV10 is usually too narrow, unless a real 4f level lies inside it."], "caution": "Some of these results are doubtful; see the notes after them.", "structure": {"cell": {"a": 12.129, "b": 3.967, "c": 14.312}, "sites": [["Ba", "4c", 0.2415, 0.25, 0.1628], ["Tm", "4c", 0.0655, 0.25, 0.3916], ["Tm", "4c", 0.079, 0.25, 0.899], ["S", "4c", 0.0819, 0.25, 0.5764], ["S", "4c", 0.2933, 0.25, 0.8405], ["S", "4c", 0.3771, 0.25, 0.5232], ["S", "4c", 0.4768, 0.25, 0.283]], "relaxed_in": "r²SCAN+rVV10", "starting_structure": "a calculated one from the Materials Project"}, "values": {"sites": {"Ba": {"Vzz_1e21_V_per_m2": 4.79, "asymmetry": 0.65, "isotope": "137Ba", "quadrupole_coupling_size_MHz": 27.3, "highest_NQR_line_MHz": 14.6}, "Tm1": {"Vzz_1e21_V_per_m2": null}, "Tm2": {"Vzz_1e21_V_per_m2": null}, "S1": {"Vzz_1e21_V_per_m2": -1.37, "asymmetry": 0.83, "Vzz_axis": "at 14° to its shortest bond (to Tm)", "isotope": "33S", "quadrupole_coupling_size_MHz": 2.3, "highest_NQR_line_MHz": 1.28}, "S2": {"Vzz_1e21_V_per_m2": -0.83, "asymmetry": 0.09, "Vzz_axis": "at 70° to its shortest bond (to Tm)", "isotope": "33S", "quadrupole_coupling_size_MHz": 1.4, "highest_NQR_line_MHz": 0.699}, "S3": {"Vzz_1e21_V_per_m2": -1.33, "asymmetry": 0.02, "Vzz_axis": "at 14° to its shortest bond (to Tm)", "isotope": "33S", "quadrupole_coupling_size_MHz": 2.23, "highest_NQR_line_MHz": 1.12}, "S4": {"Vzz_1e21_V_per_m2": -1.46, "asymmetry": 0.36, "Vzz_axis": "along b", "isotope": "33S", "quadrupole_coupling_size_MHz": 2.44, "highest_NQR_line_MHz": 1.25}}}, "ground_state": {"method": "r²SCAN+rVV10", "program": "our DFT code", "energy_above_hull_meV_per_atom": 0, "magnetic_order_without_4f_moments": "none"}, "notes_on_the_results": {"notes": ["In 10²¹ V/m², Vzz comes out as +5.37 (asymmetry 0.53) at Tm1 and −2.29 (asymmetry 0.26) at Tm2. That isn't given as a value, since the 4f electrons are frozen as a round shell, which leaves out their own gradient.", "By Löwdin's projections, S1's p orbital along the axis of Vzz holds 1.61 electrons, and the two across it 1.59 each on average; S3's p orbital along the axis of Vzz holds 1.62 electrons, and the two across it 1.59 each on average; S4's p orbital along the axis of Vzz holds 1.63 electrons, and the two across it 1.59 each on average. These counts move charge from anions to cations, so they compare only between sites with like neighbours, and to about 0.03 electron. In our tests an imbalance of under 0.2 electron followed the gradient poorly.", "Where the asymmetry is near 1, Vzz's sign and axis say little."]}, "run_times": {"this_property": ["Our DFT code, r²SCAN+rVV10 single point with electric field gradients (28 atoms, 56 k-points): 17 s on 16 vCPUs (AMD EPYC).", "Our DFT code, r²SCAN+rVV10 single point (28 atoms, 56 k-points): 27 s on 16 vCPUs (AMD EPYC).", "Together these used 12 vCPU-minutes."]}}